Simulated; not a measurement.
{"title": "Br* + H* → HBr(g), at two bonded surface atoms (Si–Br and Ge–H) on otherwise H-covered Si(110)", "sort": "recombinative desorption", "process": "epitaxy on Si from the vapour, or its doping, pretreatment or contamination", "equation": "Br* + H* → HBr(g)", "surface": "H-covered Si(110): unreconstructed. Each dangling bond bears H, except at the reacting site. The site is two bonded surface atoms (Si and Ge), of which the first bears Br and the second H. In the equation, * marks a group on the surface.", "series": [{"series": "recombinative desorption, as the reaction changes (crystal: Si; face: (110); cover of the other sites: H; site: two bonded surface atoms; site's atoms: Si and Ge)", "what_changes": "the reaction", "here": "Br* + H* → HBr(g), at two bonded surface atoms (Si–Br and Ge–H)"}, {"series": "recombinative desorption, as the site's atoms change (reaction: Br* + H* → HBr(g); crystal: Si; face: (110); cover of the other sites: H; site: two bonded surface atoms)", "what_changes": "the site's atoms", "here": "at two bonded surface atoms (Si–Br and Ge–H)"}, {"series": "recombinative desorption, as the face changes (reaction: Br* + H* → HBr(g); crystal: Si; cover of the other sites: H; site's atoms: Si and Ge)", "what_changes": "the face", "here": "(110), at two bonded surface atoms (Si–Br and Ge–H)"}, {"series": "recombinative desorption, as the site changes (reaction: Br* + H* → HBr(g); crystal: Si; face: (110); cover of the other sites: H; site's atoms: Si and Ge)", "what_changes": "the site", "here": "at two bonded surface atoms (Si–Br and Ge–H)"}], "method": {"slab": "The slab has 5 atomic layers, and was built at the bulk's r²SCAN+rVV10 lattice constants. Its lowest layer is held, as is the underside's ending of H. The top's reconstruction and cover were chosen, and weren't tested against others. For this record DFT relaxed all but the 24 held atoms of the slab's 84 (GeSi₅₉H₂₃Br), in a periodic cell of 11.53 by 10.87 Å at 90° (1.25 nm²) that is 25 Å high.", "dft": "Plane-wave PAW DFT in our DFT code, with a cutoff of 510 eV (around which the plane waves fade out), a 2×2 mesh of k-points shifted from Γ by 0.5 and 0.5 of a step, Gaussian smearing of 0.02 eV and a dipole correction. Each gas is one molecule in a box, at the same cutoff. Structures were converged on r²SCAN+rVV10's own forces, to 0.03 eV/Å unless a doubt says otherwise, by our optimiser, in which a learned potential only chooses the next point. Each energy is then a single point with a search for lower electronic states, magnetic ones included. The values in HSE06-D3(BJ), rev-vdW-DF2 and RPBE are such single points on r²SCAN+rVV10's structures, and not those methods' own minima or saddles. RPBE has no dispersion term, so can put a state that dispersion binds, as it does a large adsorbed molecule, far too high.", "search": "Paths were searched with the potential PET-MAD (PET-MAD-S 1.6, learned from r²SCAN without spin), with D3(BJ) added. From 3 choices of reacting atoms it relaxed 189 poses with the bonds half made, tried to climb from 3 of them to saddles, and drove the bonds from 20 other starts, and found 23 paths, repeats included. One of the lowest paths was then tried in DFT. Each saddle has a negative curvature in DFT, and was followed down on both sides. A lower path, or another reaction altogether, may exist.", "clusters": "A value “on a cluster” is the slab's in HSE06-D3(BJ), plus the named method's less HSE06-D3(BJ)'s on H13BrGeSi5, which is cut from each structure around the reacting atoms, with H on its 10 cut bonds. A gas is its own cluster. Those runs are our DFT code's, all-electron and scalar-relativistic, with the functionals in x2c-TZVPPall with added diffuse functions, and with no counterpoise correction. CCSD(T) is on restricted Hartree–Fock orbitals, with a frozen core and frozen natural orbitals, in x2c-TZVPPall, and MP2 adds the step to x2c-QZVPPall with diffuse functions, without extrapolating. Whatever the cluster leaves out, such as most of a molecule's binding by dispersion, stays the hybrid's. As a test of the cut, the change from r²SCAN+rVV10 to HSE06-D3(BJ) in the barrier differs by 0.00 eV between cluster and slab, or 0% of that value.", "zero_point_terms": "They are harmonic, from the vibrations of 10 atoms at and around the reacting bonds, with all the others held. Each is for r²SCAN+rVV10's own states, and needn't suit a method whose value is between others."}, "known_errors": ["This sort of step missed our check against measurements. Against 6 measured barriers to the desorption of H₂ from Si, Ge and diamond, and of HCl and HBr from Ge, with zero-point terms added and the lowest of our mechanisms for each, r²SCAN+rVV10 was off by 0.33 eV on average (15% of their mean size), and too high in 4. On the same structures the error was 0.34 eV (15%) in HSE06-D3(BJ), 0.43 eV (19%) in rev-vdW-DF2, 0.49 eV (21%) in RPBE. Of 8 differences over 0.3 eV between those cases, r²SCAN+rVV10 had the right sign in 8, and was off by 0.63 eV (39%) on average. Most of the references rest on desorption peaks with an assumed prefactor, and are uncertain by about 15%. The largest misses, on diamond, are each for one mechanism. ", "In 94 random steps of this kind, a second search with two to four times the tries found a path more than 0.1 eV lower, or one with no barrier, in 6, where barriers averaged 1.0 eV. Six slower ones hadn't ended, and neither search can find a mechanism that wasn't among its routes.", "On our structures, mostly of non-metals, VASP's single points repeated 133 of r²SCAN+rVV10's barriers to 0.008 eV on average (1% of their mean size), and 159 reaction energies to 0.012 eV (1%). A finer k-mesh moved such values by under 0.01 eV on average (under 1%), and by 0.17 eV at most.", "Energies are electronic ones, extrapolated to no smearing, with no zero-point, thermal or entropy terms and no spin–orbit coupling. They hold for this slab and coverage, and the slab's size wasn't varied for this case."], "reacting_bonds": {"site_and_mechanism": "the two groups join and leave", "bonds_to_form": ["Br84–H83"], "bonds_to_break": ["Ge2–H83"], "bonds_free_to_break_or_stay": ["Si5–Br84"]}, "outcome": "One saddle was found on the path. The path's largest rise is from the surface before the step to the products apart.", "values": [{"quantity": "barrier", "definition": "The energy of the saddle less that of the surface before the step.", "eV": {"r²SCAN+rVV10": 2.4, "CCSD(T) on a cluster": 2.5, "HSE06-D3(BJ)": 2.38, "rev-vdW-DF2": 2.11, "RPBE": 2.1, "ωB97M-V on a cluster": 2.48}, "agreement": "The slab's 3 methods with dispersion span 0.29 eV, or 12% of r²SCAN+rVV10's value.", "zero_point_term_to_add_eV": {"r²SCAN+rVV10": -0.07}}, {"quantity": "reverse barrier", "definition": "The energy of the saddle less that of the path's end.", "eV": {"r²SCAN+rVV10": 0.01, "CCSD(T) on a cluster": 0.04, "HSE06-D3(BJ)": 0.01, "rev-vdW-DF2": 0.02, "RPBE": 0.03, "ωB97M-V on a cluster": 0.04}, "agreement": "The slab's 3 methods with dispersion span 0.01 eV.", "zero_point_term_to_add_eV": {"r²SCAN+rVV10": -0.02}}, {"quantity": "largest rise", "definition": "Each method's own largest rise from one state to a later one, between the reactants and the products, among the states that it calculated. In r²SCAN+rVV10 it's from the surface before the step to the products apart.", "eV": {"r²SCAN+rVV10": 2.74, "CCSD(T) on a cluster": 2.78, "HSE06-D3(BJ)": 2.77, "rev-vdW-DF2": 2.4, "RPBE": 2.1, "ωB97M-V on a cluster": 2.82}, "agreement": "The slab's 3 methods with dispersion span 0.37 eV, or 14% of r²SCAN+rVV10's value.", "zero_point_term_to_add_eV": {"r²SCAN+rVV10": -0.09}}, {"quantity": "reaction energy", "definition": "The energy of the products apart less that of the surface before the step. It's negative where the step releases energy. The surface after is the lowest of 3 relaxed forms.", "eV": {"r²SCAN+rVV10": 2.74, "CCSD(T) on a cluster": 2.78, "HSE06-D3(BJ)": 2.77, "rev-vdW-DF2": 2.4, "RPBE": 1.94, "ωB97M-V on a cluster": 2.82}, "agreement": "The slab's 3 methods with dispersion agree on the sign, and span 0.37 eV, or 14% of r²SCAN+rVV10's value. RPBE, without dispersion, has the same sign as r²SCAN+rVV10.", "zero_point_term_to_add_eV": {"r²SCAN+rVV10": -0.09}}, {"quantity": "reaction energy before anything leaves", "definition": "The energy of the path's end less that of the surface before the step.", "eV": {"r²SCAN+rVV10": 2.39, "CCSD(T) on a cluster": 2.46, "HSE06-D3(BJ)": 2.37, "rev-vdW-DF2": 2.09, "RPBE": 2.08, "ωB97M-V on a cluster": 2.44}, "agreement": "The slab's 3 methods with dispersion agree on the sign, and span 0.30 eV, or 13% of r²SCAN+rVV10's value. RPBE, without dispersion, has the same sign as r²SCAN+rVV10.", "zero_point_term_to_add_eV": {"r²SCAN+rVV10": -0.05}}, {"quantity": "desorption energy of what leaves", "definition": "The energy of the products apart less that of the path's end. It includes the surface's relaxation afterwards, and no barrier to it was searched for.", "eV": {"r²SCAN+rVV10": 0.35, "CCSD(T) on a cluster": 0.32, "HSE06-D3(BJ)": 0.4, "rev-vdW-DF2": 0.31, "RPBE": -0.14, "ωB97M-V on a cluster": 0.39}, "agreement": "The slab's 3 methods with dispersion agree on the sign, and span 0.09 eV, or 26% of r²SCAN+rVV10's value. RPBE, without dispersion, has the opposite sign to r²SCAN+rVV10.", "zero_point_term_to_add_eV": {"r²SCAN+rVV10": -0.04}}], "rate_constants": {"about": "log₁₀ of rates in s⁻¹ over one saddle at one site, by harmonic transition-state theory. Each takes its method's energies, and r²SCAN+rVV10's quantum vibrations of the atoms that the zero-point terms cover, with those under 50 cm⁻¹ raised to that. The spread is that of the methods with dispersion. It isn't the whole error, since tunnelling, other paths, anharmonic motion and the other atoms' entropy are left out. None is given where a barrier is too low for the theory, or from a molecule that the method binds by under 3kT. They haven't been checked against measurements, and aren't rates of growth or etching.", "tables": [{"of": "From the surface before the step over the saddle. The products lie above this saddle, so the whole step can be far slower.", "rates": [{"celsius": 400, "log10_per_second": {"r²SCAN+rVV10": -4.1, "CCSD(T) on a cluster": -4.9, "HSE06-D3(BJ)": -4.0, "rev-vdW-DF2": -2.0, "RPBE": -1.9, "ωB97M-V on a cluster": -4.8}, "spread_in_decades": 2.9}, {"celsius": 600, "log10_per_second": {"r²SCAN+rVV10": -0.1, "CCSD(T) on a cluster": -0.7, "HSE06-D3(BJ)": 0.1, "rev-vdW-DF2": 1.6, "RPBE": 1.6, "ωB97M-V on a cluster": -0.5}, "spread_in_decades": 2.3}, {"celsius": 800, "log10_per_second": {"r²SCAN+rVV10": 2.5, "CCSD(T) on a cluster": 2.0, "HSE06-D3(BJ)": 2.6, "rev-vdW-DF2": 3.9, "RPBE": 3.9, "ωB97M-V on a cluster": 2.1}, "spread_in_decades": 1.9}, {"celsius": 1000, "log10_per_second": {"r²SCAN+rVV10": 4.3, "CCSD(T) on a cluster": 3.8, "HSE06-D3(BJ)": 4.3, "rev-vdW-DF2": 5.4, "RPBE": 5.4, "ωB97M-V on a cluster": 3.9}, "spread_in_decades": 1.6}]}]}, "states": {"about": "All of these are r²SCAN+rVV10's, unless a key names another method. An atom's number is its place in the cell, and a bonded neighbour is any atom within about 1.3 times the sum of the covalent radii, which at a saddle can be a mere contact. Energies count from the surface before the step, with any arriving gas far away. An imaginary wavenumber is from DFT's curvature along a direction that the optimiser's model gave, so its size is a lower limit. Stiff vibrations are the harmonic ones above 1300 cm⁻¹, of the atoms around the reacting bonds alone. Bader's charges are left out where their basins were doubtful, and on a slab with covalent bonds between like atoms, where their signs can mislead. Löwdin's are on another scale, and are too positive by the electrons that their orbitals miss, as their mean shows. A slab's gap and edges are those of the whole thin slab at its k-points, surface states and underside included, so they aren't the material's own. Those points omit Γ, so they can overstate even the slab's gap, and serve only to compare states. Where a molecule has no bound empty level, its LUMO is a state of its box. The dipole is the whole cell's, and is positive where its positive end is on top.", "in_order": [{"state": "the surface before the step", "is": "a minimum", "energy_eV": 0.0, "lengths_Å": {"Br84–H83": 3.95, "Ge2–H83": 1.54, "Si5–Br84": 2.26}, "stiff_vibrations_per_cm": [2066, 2155, 2159], "bonded_neighbours_Å": {"Ge2": "H83 1.54, Si5 2.37, Si4 2.38, Si14 2.38", "Si5": "Br84 2.26, Si3 2.33, Si17 2.35, Ge2 2.37", "H83": "Ge2 1.54", "Br84": "Si5 2.26"}, "loewdin_charges_e": {"Ge2": 0.01, "Si5": 0.32, "H83": -0.01, "Br84": -0.2, "mean of all atoms": 0.04}, "gap_eV": {"r²SCAN+rVV10": 2.06, "HSE06-D3(BJ)": 2.5}, "band_edges_from_the_vacuum_eV": {"r²SCAN+rVV10": {"highest_filled": -5.45, "lowest_empty": -3.39}, "HSE06-D3(BJ)": {"highest_filled": -5.69, "lowest_empty": -3.19}}, "dipole_e_Å": -0.12}, {"state": "the path's start", "is": "a minimum", "energy_eV": 0.0, "lengths_Å": {"Br84–H83": 3.94, "Ge2–H83": 1.54, "Si5–Br84": 2.26}}, {"state": "the saddle", "is": "a saddle", "energy_eV": 2.4, "lengths_Å": {"Br84–H83": 1.47, "Ge2–H83": 2.55, "Si5–Br84": 2.72}, "angles_deg": {"Ge2–H83–Br84": 126, "Si5–Br84–H83": 73}, "imaginary_wavenumber_per_cm": 76, "stiff_vibrations_per_cm": [2043, 2121, 2148], "bonded_neighbours_Å": {"Ge2": "Si5 2.38, Si4 2.43, Si14 2.45", "Si5": "Si17 2.33, Si3 2.33, Ge2 2.38, Br84 2.72", "H83": "Br84 1.47", "Br84": "H83 1.47, Si5 2.72"}, "loewdin_charges_e": {"Ge2": -0.29, "Si5": 0.26, "H83": 0.2, "Br84": 0.05, "mean of all atoms": 0.04}, "gap_eV": {"r²SCAN+rVV10": 1.54, "HSE06-D3(BJ)": 1.95}, "dipole_e_Å": 0.14}, {"state": "the path's end", "is": "a minimum", "energy_eV": 2.39, "lengths_Å": {"Br84–H83": 1.44, "Ge2–H83": 2.96, "Si5–Br84": 2.83}, "stiff_vibrations_per_cm": [2118, 2147, 2434], "bonded_neighbours_Å": {"Ge2": "Si5 2.37, Si4 2.43, Si14 2.46", "Si5": "Si17 2.33, Si3 2.34, Ge2 2.37, Br84 2.83", "H83": "Br84 1.44", "Br84": "H83 1.44, Si5 2.83"}, "loewdin_charges_e": {"Ge2": -0.27, "Si5": 0.24, "H83": 0.22, "Br84": 0.05, "mean of all atoms": 0.04}, "gap_eV": {"r²SCAN+rVV10": 1.46, "HSE06-D3(BJ)": 1.88}, "dipole_e_Å": 0.18}, {"state": "the surface after the step", "is": "a minimum", "stiff_vibrations_per_cm": [2132, 2157], "bonded_neighbours_Å": {"Ge2": "Si5 2.35, Si4 2.44, Si14 2.51", "Si5": "Si17 2.33, Si3 2.34, Ge2 2.35"}, "loewdin_charges_e": {"Ge2": -0.17, "Si5": 0.23, "mean of all atoms": 0.04}, "gap_eV": {"r²SCAN+rVV10": 1.14, "HSE06-D3(BJ)": 1.55}, "band_edges_from_the_vacuum_eV": {"r²SCAN+rVV10": {"highest_filled": -5.25, "lowest_empty": -4.12}, "HSE06-D3(BJ)": {"highest_filled": -5.45, "lowest_empty": -3.91}}, "dipole_e_Å": -0.06}, {"state": "the leaving gas", "is": "a molecule of HBr", "lengths_Å": {"Br84–H83": 1.42}, "stiff_vibrations_per_cm": [2637], "bonded_neighbours_Å": {"H83": "Br84 1.42", "Br84": "H83 1.42"}, "loewdin_charges_e": {"H83": 0.22, "Br84": -0.14, "mean of all atoms": 0.04}, "homo_lumo_gap_eV": {"r²SCAN+rVV10": 6.8, "HSE06-D3(BJ)": 7.32}}]}, "structures": {"about": "Positions in Å of the reacting groups and the atoms that hold them, with the vacuum along +z. The slab is periodic in its plane, so two bonded atoms may be printed a cell apart. The minima and saddles are r²SCAN+rVV10's.", "the path's start": "Ge2 3.83 1.34 14.89; Si3 7.71 1.34 14.87; Si4 1.90 2.73 14.89; Si5 5.79 2.66 14.86; Si14 3.84 -0.03 12.94; Si17 5.77 4.09 12.99; H83 3.85 0.45 16.15; Br84 5.81 3.81 16.81", "the saddle": "Ge2 3.81 1.12 15.23; Si3 7.69 1.35 14.82; Si4 1.98 2.68 14.88; Si5 5.66 2.46 14.56; Si14 3.85 0.03 13.04; Si17 5.76 4.13 12.95; H83 4.90 2.41 17.15; Br84 5.73 3.62 17.03", "the path's end": "Ge2 3.79 1.10 15.27; Si3 7.68 1.34 14.82; Si4 1.97 2.68 14.88; Si5 5.63 2.42 14.57; Si14 3.87 0.05 13.05; Si17 5.75 4.11 12.96; H83 5.05 2.68 17.44; Br84 5.88 3.78 17.04"}, "run_times": ["relaxations with the learned potential PET-MAD and D3(BJ) (84 atoms): 18 s on 8 vCPUs (AMD EPYC).", "search for the step's paths with the learned potential PET-MAD and D3(BJ) (84 atoms): 2,425 s on 16 vCPUs (AMD EPYC).", "r²SCAN+rVV10 relaxation in our DFT code, with the learned potential PET-MAD choosing the steps, 4 runs (82 to 84 atoms): 40 to 73 s each on 16 vCPUs (AMD EPYC, Intel Xeon).", "r²SCAN+rVV10 single point in our DFT code, with a search for lower electronic states, 8 runs (82 to 84 atoms): 71 to 210 s each on 16 vCPUs (AMD EPYC, Intel Xeon).", "r²SCAN+rVV10 search for saddles and their ends in our DFT code, with the learned potential PET-MAD choosing the steps (84 atoms): 684 s on 16 vCPUs (AMD EPYC).", "r²SCAN+rVV10 relaxation of a molecule in our DFT code, with the learned potential PET-MAD choosing the steps (2 atoms): 24 s on 8 vCPUs (AMD EPYC).", "r²SCAN+rVV10 single point of a molecule in our DFT code, with a search for lower electronic states (2 atoms): 26 s on 8 vCPUs (AMD EPYC).", "rev-vdW-DF2 single point of a molecule in our DFT code, with a search for lower electronic states (2 atoms): 20 s on 8 vCPUs (AMD EPYC).", "RPBE single point of a molecule in our DFT code, with a search for lower electronic states (2 atoms): 10 s on 8 vCPUs (AMD EPYC).", "HSE06-D3(BJ) single point of a molecule in our DFT code, with a search for lower electronic states (2 atoms): 19 s on 8 vCPUs (AMD EPYC).", "rev-vdW-DF2 single point in our DFT code, with a search for lower electronic states (84 atoms): 45 s on 16 vCPUs (AMD EPYC).", "RPBE single point in our DFT code, with a search for lower electronic states (84 atoms): 55 s on 16 vCPUs (AMD EPYC).", "HSE06-D3(BJ) single point in our DFT code, with a search for lower electronic states (84 atoms): 16 s on one H200.", "rev-vdW-DF2 single points on 3 structures in our DFT code, with a search for lower electronic states (84 atoms): 176 s on 16 vCPUs (AMD EPYC).", "RPBE single points on 3 structures in our DFT code, with a search for lower electronic states (84 atoms): 113 s on 16 vCPUs (AMD EPYC).", "HSE06-D3(BJ) single points on 3 structures in our DFT code, with a search for lower electronic states (84 atoms): 37 s on one H200.", "r²SCAN+rVV10 force constants by finite differences in our DFT code, 4 runs (82 to 84 atoms): 423 to 520 s each on 16 vCPUs (AMD EPYC).", "r²SCAN+rVV10 force constants by finite differences in our DFT code (2 atoms): 41 s on 8 vCPUs (AMD EPYC).", "single points of a molecule or a capped cluster in HSE06-D3(BJ), ωB97M-V, r²SCAN+rVV10, in a triple-zeta basis, in our DFT code, 5 runs (2 to 20 atoms): 6 to 41 s each on 8 vCPUs (Intel Xeon).", "CCSD(T) of a molecule or a capped cluster in a triple-zeta basis, with MP2 in a quadruple-zeta one, in our DFT code, 4 runs (18 to 20 atoms): 98 to 180 s each on 16 vCPUs (AMD EPYC).", "CCSD(T) of a molecule or a capped cluster in a triple-zeta basis, with MP2 in a quadruple-zeta one, in our DFT code (2 atoms): 9 s on 8 vCPUs (Intel Xeon)."]}